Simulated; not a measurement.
{"formula": "I", "space_group": "Immm", "property": "optical response and colour of a metal", "method": {"name": "r²SCAN+rVV10", "program": "dft", "known_error": "In our tests on 21 metals, its reflectance near 633 nm missed the measured one by 4 percentage points in the median, but by 19 to 28 in copper, TiN and AuAl₂, and in an earlier test by 38 in VN."}, "notes": ["The spectrum is that of independent particles, without local fields or spin–orbit coupling. The free electrons' damping isn't calculated, but taken as 0.1 eV. The transitions between bands are smeared by 0.1 eV, and their lifetimes, which would smooth peaks and dips, are left out.", "A reflectance is a flat surface's at normal incidence, and the colour is that of its mirror reflection in daylight. They and ε are means over polarisations. The film is free-standing and has that mean ε, and the sunlight is AM1.5G. The sphere is far smaller than the wavelength, and a value for a range is a mean over photon energy.", "Local fields would change ε most for light polarised perpendicular to its chains.", "The lowest plasmon is taken as the first energy at which ε₁ rises through zero with an ε₂ under 2, or under 5 if that zero is sharp. The strongest peak of energy loss can lie far higher."], "structure": {"cell": {"a": 2.941, "b": 3.754, "c": 7.285}, "sites": [["I", "2a", 0, 0, 0]], "relaxed_in": "r²SCAN+rVV10", "starting_structure": "a calculated one from the Materials Project"}, "values": {"unscreened_plasma_energy_of_free_electrons_eV": 6.6, "least_unscreened_plasma_energy_over_polarisations_eV": 0.52, "polarisation_of_plasmon_and_onset": "along a", "lowest_plasmon_eV": 5.18, "interband_onset_eV": 0.39, "reflectance_percent": {"450 nm": 36, "550 nm": 61, "633 nm": 64, "650 nm": 64}, "permittivity_at_633_nm": {"ε1": -8.2, "ε2": 0.7}, "interband_ε2": {"0.5 eV": 1.7, "0.75 eV": 1.3, "1 eV": 0.78, "1.25 eV": 0.5, "1.5 eV": 0.3, "2 eV": 0.11, "3 eV": 0.04, "5 eV": 0.01}, "plasmonic_quality_−ε1/ε2_at_633_nm": 12, "colour_CIELAB": {"L*": 81, "a*": -2, "b*": 24, "C*": 24}, "sunlight_absorbed_by_an_opaque_piece_percent": 41, "daylight_through_a_10_nm_film_percent": 84, "width_of_hyperbolic_range_eV": 4.84, "absorption_of_a_small_sphere_in_water_um2_per_um3": {"400 to 700 nm": 8.7, "700 to 1350 nm": 15}, "mean_interband_ε2_from_800_to_2500_nm": 0.86}, "ground_state": {"method": "r²SCAN+rVV10", "program": "dft", "energy_above_hull_meV_per_atom": 88, "magnetic_order": "none"}, "notes_on_the_results": {"notes": ["The free electrons' plasma energy is 6.60 eV (10.5 along a, 4.4 along b and 0.5 along c). The plasmon is given for light polarised along a, where the crystal conducts best. With the transitions between bands, the lowest plasmon lies at 5.18 eV, where that polarisation's ε₁ rises through zero and ε₂, with the free electrons' part, is 0.09. By axis, the lowest plasmons are: 5.18 eV along a, 2.45 eV along b and none under 8 eV (a zero at 0.24 eV is too damped) along c.", "Up to 8 eV, the mean ε₂ of the transitions between bands has local peaks of 1.7 at 0.6 eV and 9.9 at 7.6 eV. For light polarised along a, the ε₂ of the transitions between bands first reaches 1 at 0.39 eV. A clear window, in which it stays under 1 just above the plasmon, is looked for only where the plasmon lies under 5 eV.", "At 633 nm, by axis, ε is −26 + 1.7i along a, −2.1 + 0.38i along b and 3.5 + 0.03i along c. Depending on the polarisation, it reflects 98% along a, 85% along b and 9% along c, a contrast of 88 points by the unrounded values.", "Between 0.5 and 5 eV, a small sphere of it in water absorbs with its most prominent peak at 4.01 eV, where its cross-section for each volume is 706 μm² per μm³ and ε is −3.6 + 0.20i for the polarisation that absorbs most. The sphere's plasmon needs ε₁ near −3.5 and a small ε₂.", "From 0.3 eV, the lowest energy that is looked at, to 5.14 eV the crystal is hyperbolic: ε₁ is negative for one polarisation and positive for another, and in both larger in size than ε₂. The loss matters least at 3.24 eV, where ε is −7.5 + 0.39i along a, 1.7 + 0.07i along b and 3.9 + 0.02i along c. Its upper end is set by the negative ε₁, and just beyond it ε is −0.08 + 0.09i along a.", "The remaining notes are on the crystal's structure and ground state.", "Another structure of this formula, in space group Cmce, made of separate I₂ molecules, lies 87 meV per atom below the crystal."]}, "run_times": {"this_property": ["r²SCAN+rVV10 single point with independent-particle optics (1 atom, 1,728 k-points, 864-point k-mesh for the optics, 21 bands, k·p interpolation between the k-points): 24 s on 4 vCPUs (AMD EPYC)."]}}